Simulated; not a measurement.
{"formula": "Mn2(PO4)(P2O7)", "space_group": "P-1", "property": "band gap", "method": {"name": "HSE06, without phonons or spin–orbit coupling", "program": "dft", "known_error": "In our tests on 44 magnetic insulators of 3d metals, HSE06 missed the measured gap, mostly an edge of absorption, by 0.7 eV on average, and was usually too wide."}, "notes": ["The least direct gap is taken within one spin.", "HSE06's band edges were sought on its k-mesh, at points where the ground state's bands lie at or near their edges, and where its own levels pointed to a narrower gap. So a place that symmetry doesn't fix is usually taken from those bands, and is only rough.", "Coordinates of k are in the reciprocal axes of the conventional cell.", "The remaining notes are on the crystal's structure and ground state.", "r²SCAN+U can choose the wrong magnetic order, or give one to a crystal that really has none.", "With a U, an order of the d orbitals can distort a crystal far more than it really does."], "values": {"band_gap_eV": 1.82, "gap_type": "indirect", "valence_top_at": "near k = (0.18, 0.01, 0.27)", "conduction_bottom_at": "zone-boundary point k = (0.5, 0.5, 0)", "least_direct_gap_eV": 1.9, "least_direct_gap_at": "zone-boundary point k = (0.5, 0.5, 0)", "sizes_of_the_largest_moments_within_atomic_spheres_μB": {"Mn": 3.28}}, "structure": {"cell": {"a": 7.084, "b": 7.151, "c": 8.616, "alpha": 72.28, "beta": 71.58, "gamma": 71.38}, "sites": [["Mn", "2i", 0.1134, 0.1412, 0.0357], ["Mn", "2i", 0.3671, 0.3787, 0.4613], ["P", "2i", 0.0447, 0.4657, 0.2436], ["P", "2i", 0.3196, 0.9407, 0.7129], ["P", "2i", 0.4622, 0.8392, 0.2101], ["O", "2i", 0.0374, 0.6337, 0.0823], ["O", "2i", 0.0543, 0.2589, 0.2103], ["O", "2i", 0.1384, 0.5045, 0.6102], ["O", "2i", 0.1378, 0.9696, 0.8734], ["O", "2i", 0.2444, 0.4529, 0.2817], ["O", "2i", 0.262, 0.8957, 0.1593], ["O", "2i", 0.2778, 0.1071, 0.5652], ["O", "2i", 0.3507, 0.2302, 0.9287], ["O", "2i", 0.3803, 0.7275, 0.6903], ["O", "2i", 0.4618, 0.68, 0.3745], ["O", "2i", 0.492, 0.0383, 0.2332]], "relaxed_in": "r²SCAN+U (U = 1.7 eV on Mn)", "starting_structure": "a calculated one from the Materials Project"}, "ground_state": {"method": "r²SCAN+U", "program": "dft", "energy_above_hull_meV_per_atom": 40, "band_gap_eV": 0.62, "magnetic_order": "ferromagnetic"}, "notes_on_the_results": {"notes": ["Both edges belong to the majority spin.", "The remaining notes are on the crystal's structure and ground state.", "The crystal's relaxation began in space group C2/c with 32 atoms in the primitive cell, and didn't keep that symmetry.", "The gap depends on the magnetic order: on the k-points of the final runs in r²SCAN+U, an order with opposed spins at +5.8 meV per Mn has a gap about 0.5 eV wider than the given order's."]}, "run_times": {"this_property": ["HSE06 single point with band energies (32 atoms, 3×3×3 k-mesh, bands at 9 k-points, spin-polarised): 1.9 min on 16 vCPUs (AMD EPYC)."]}}